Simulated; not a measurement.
{"formula": "Cs2TeI6", "space_group": "Fm-3m", "property": "relaxed structure and ground state", "method": {"name": "r²SCAN", "program": "VASP 6.6.1", "in_general": "The crystal is relaxed with density functional theory in VASP, a plane-wave PAW code, using r²SCAN, a meta-GGA functional, with spin. DFT starts from a learned potential's guess (PET-MAD or PET-OMat) where that lies near the starting structure, and from the starting structure too where the guess goes far. A few collinear magnetic orders are tried wherever a moment survives, and the relaxation keeps the starting symmetry unless such an order lowers it. All this is at 0 K, for perfectly ordered crystals, without zero-point energy, spin–orbit coupling, a Hubbard U or long-range dispersion forces. VASP gives the energies, forces and stresses, and our own optimiser moves the atoms and the cell, with the stress corrected for the finite cutoff.", "caveats": ["Spin–orbit coupling, which is left out, may narrow this gap. In our tests on 207 iodides, pooled over methods from PBE and r²SCAN to hybrids and G₀W₀, it took 0.2 eV off the gap in the median, and up to 0.5."]}, "values": {"volume_Å3_per_atom": 46.77, "density_g_per_cm3": 4.56, "formation_energy_eV_per_atom": -0.952, "cohesive_energy_eV_per_atom": 2.19, "band_gap_eV": 1.6, "least_direct_gap_eV": 1.89, "magnetic_order": "none"}, "structure": {"cell": {"a": 11.897}, "sites": [["Cs", "8c", 0.25, 0.25, 0.25], ["Te", "4a", 0, 0, 0], ["I", "24e", 0.2486, 0, 0]], "relaxed_in": "r²SCAN", "starting_structure": "a calculated one from the Materials Project", "before_relaxation": {"space_group": "Fm-3m", "cell": {"a": 11.865}, "sites": [["Cs", "8c", 0.25, 0.25, 0.25], ["Te", "4a", 0, 0, 0], ["I", "24e", 0.2493, 0, 0]]}}, "measured": ["Measured at an unlisted temperature: a = 11.700 Å (Manojlovic, Bulletin of the Institute of Nuclear Sciences Boris Kidrich 6, 149, 1956; COD 1534979). The relaxed volume is 5.1% larger. Only the cell is compared, since that entry's coordinates are uncertain."], "notes_on_the_results": {"notes": ["Relaxed Cs₂TeI₆: space group Fm-3m, 9 atoms in the primitive cell, 46.77 Å³ per atom, 4.56 g/cm³", "Neighbours: Cs has 12 I at 4.21 Å [CsI₁₂ cuboctahedron]. Te has 6 I at 2.96 Å [TeI₆ octahedron]. I has 1 Te at 2.96 Å and 4 Cs at 4.21 Å.", "Formation energy: −0.952 eV per atom, from bcc Cs (space group Im-3m), trigonal Te (space group P3_121) and solid I₂ (space group Cmce).", "Magnetism: no moments survive from a start with parallel spins.", "Band gap (r²SCAN): 1.60 eV, indirect, from Γ to L. The least direct gap is 1.89 eV, at L. Spin–orbit coupling, which is left out, may narrow this gap. In our tests on 207 iodides, pooled over methods from PBE and r²SCAN to hybrids and G₀W₀, it took 0.2 eV off the gap in the median, and up to 0.5."]}, "run_times": {"this_calculation": ["VASP, r²SCAN single point (9 atoms, 16 k-points, spin-polarised, light settings): 83 s on 4 vCPUs (Intel Xeon).", "The learned potential PET-OMat, finite-difference Hessian to precondition DFT's relaxation, 2 runs (9 atoms): 10 s each on 4 vCPUs (Intel Xeon).", "VASP, r²SCAN relaxation, 2 runs (9 atoms, 3 steps): 2.4 min (16 k-points) and 3.5 min (4×4×4 k-mesh) on 4 vCPUs (Intel Xeon).", "VASP, r²SCAN single point with band energies (9 atoms, 3×3×3 k-mesh, bands at 38 k-points): 3.8 min on 4 vCPUs (Intel Xeon).", "Together these used 46 vCPU-minutes."]}}